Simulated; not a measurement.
{"material": "amorphous SiO₂/largely crystalline HfO₂ with an oxide layer of 75% Gd and 25% V", "family": "dipole layers between amorphous silica and largely crystalline hafnia", "design": {"dopant": "V", "codopant": "Gd", "share": 75}, "added_cations_1e14_per_cm2": {"Gd": 5.44, "V": 1.81}, "method": "Learned potentials made this structure. NEP89 quenched the two films, and PET-MAD relaxed them, and then, with every mass set to 25 u, melted the middle of the stack at 5000 K, held it at 3200 K for 4.5 ps, cooled it to 1400 K in 9 ps and then to 100 K, and relaxed it. r²SCAN in VASP at 420 eV (PAW, Γ point, dipole correction) then relaxed it for up to 12 steps, towards 0.12 eV/Å. Atoms tagged 0 stayed where the potentials put them, and those tagged 2 moved as one body. A threshold shift is the vacuum step of a blank, which is the same stack with a layer of HfO₂, less this stack's. The learned potential is poor for open 4f shells, so it melted Y in place of Gd, and only the DFT relaxation tells the two apart. There Gd is trivalent, with its 4f electrons held in the core, so their levels are left out of the gap. Our DFT code has no PAW file of Eu, Gd or Yb with 4f in the core, so VASP calculated these cells. The undoped ones are our DFT code's.", "check_against_measurements": "This method missed its check: for six elements, differences between mean shifts were 0.32 V off, where 0.25 was allowed and predicting no change gives 0.44. That supports a large change's direction, and not its size. The other quantities are unchecked. Measured with Gd alone, in other stacks: about −0.35 V from a cap of unknown dose, though +0.11 V without the gate's silicon overlayer (Caraveo-Frescas et al., Applied Physics Letters, 2012). No measured shift was compared for V.", "limits": "There is no silicon channel, gate metal or fixed charge, and the layer was put at the interface by hand. The potentials have no explicit long-range electrostatics. PET-MAD's energies favour large dipoles more than r²SCAN's do, so it probably exaggerates differences between layers. The slab's free faces can set its gap. The melt's height is fixed by an assumed volume for each oxide, which the added thickness mostly repeats.", "note": "This is one small glass. Its step scatters from glass to glass by 0.6 to 1.2 V, depending on the layer, so only the mean of many is a prediction. A state's shares are of its weight inside VASP's PAW spheres, and another division would give other shares.", "zero_of_the_shifts": "The blank only adds HfO₂ to HfO₂, which should shift nothing, yet its vacuum step lies 0.26 ± 0.05 V from that of the stack with no layer, for an unknown cause. So the zero of these shifts is unsure by about that much, and those from the blank were mostly more negative than the measured ones.", "threshold_shift_of_all_cells_V": {"mean": -0.349, "standard_error": 0.066, "cells": 128, "mean_from_the_stack_with_no_layer": -0.084}, "r2SCAN": {"vacuum_step_hafnia_less_silica_eV": -0.181, "slab_gap_eV": 2.291, "highest_filled_state_shares": {"O": 0.9, "Si": 0.0, "Hf": 0.09, "Gd": 0.0, "V": 0.01}, "lowest_empty_state_shares": {"O": 0.16, "Si": 0.0, "Hf": 0.05, "Gd": 0.01, "V": 0.78}, "threshold_shift_V": -0.909, "largest_force_left_eV_per_angstrom": 0.487, "dopants": {"Gd": {"effective_coordination_number": 5.18, "oxygen_bond_angstrom": 2.302, "share_of_its_oxygens_on_Si": 0.33, "share_of_its_oxygens_on_Hf": 0.59}, "V": {"effective_coordination_number": 3.9, "oxygen_bond_angstrom": 1.753, "share_of_its_oxygens_on_Si": 0.11, "share_of_its_oxygens_on_Hf": 0.56}}, "Si_O_Si_bridges": 43, "oxygens_on_one_Si": 10, "O_O_bonds": 0}, "structure_from_the_learned_potentials": {"cell_angstrom": [10.5, 10.5, 30.0], "elements": "O O O Si O O Si Si O O O O O O Si O O Si Si O O O Si O O Si Si Si Si O O O Si Si O O O O O O O O O Si O Si O O O O O O Si Si Si O Si O Si O Si O O Si O Si Si O O O O O O O Hf Hf O O O Hf O O O Hf O Hf Hf O O O O Hf O Hf O O Hf O Hf O Hf O O Hf O Hf O O O O O O Hf O O O O Hf Hf Hf O O O O O Hf O Hf O O O Hf Hf Hf O O Hf O Hf O O O O O O O O O O O O O Gd O O Gd O V Gd Gd V O Gd O O Gd", "tags": "0101010001001100011110011111000000101000011100110011001110000000111100112121111221111222211111112111122221221222211122112221111212112112212211211111111111111111111111", "positions_angstrom": [[1.491, 1.993, 9.089], [3.007, 3.32, 11.087], [9.067, 2.102, 5.583], [6.094, 7.357, 11.1], [9.126, 8.83, 7.741], [1.796, 5.987, 12.582], [10.117, 4.784, 8.465], [3.852, 3.66, 6.752], [1.049, 8.034, 7.807], [5.21, 8.466, 10.276], [8.272, 7.332, 5.74], [5.706, 0.946, 8.31], [7.434, 2.452, 9.752], [0.243, 10.285, 8.766], [5.2, 6.271, 7.367], [8.322, 10.027, 5.545], [3.523, 3.583, 8.312], [0.536, 0.924, 9.835], [1.023, 5.218, 13.805], [9.932, 4.914, 13.433], [9.198, 9.672, 12.234], [2.605, 4.09, 5.84], [10.39, 8.672, 8.743], [0.978, 0.04, 11.133], [6.992, 6.29, 10.334], [8.839, 3.046, 10.433], [7.594, 9.814, 11.827], [8.362, 4.51, 13.303], [1.323, 4.971, 6.214], [8.034, 4.657, 5.937], [4.728, 7.453, 6.361], [4.507, 6.543, 8.814], [7.152, 0.854, 9.061], [3.943, 8.838, 6.657], [2.713, 7.667, 10.602], [4.949, 4.838, 6.662], [9.718, 4.385, 9.99], [9.481, 3.463, 7.761], [6.614, 1.457, 5.864], [8.233, 0.871, 7.842], [0.058, 4.29, 5.475], [7.388, 10.338, 10.292], [1.943, 4.014, 14.323], [3.906, 7.914, 9.498], [1.112, 4.947, 7.842], [1.286, 8.006, 6.195], [9.789, 1.763, 10.454], [4.008, 1.46, 10.165], [4.82, 10.1, 6.23], [6.773, 6.34, 7.628], [8.242, 3.568, 11.881], [10.213, 8.239, 10.275], [9.26, 3.594, 6.144], [5.319, 1.043, 6.72], [2.977, 2.62, 9.556], [5.021, 6.377, 11.907], [3.943, 2.015, 11.772], [9.29, 6.03, 7.825], [9.034, 8.709, 6.116], [0.013, 8.662, 5.467], [8.076, 6.075, 6.744], [2.578, 8.879, 5.806], [1.52, 6.485, 5.717], [8.101, 0.973, 6.219], [6.931, 8.371, 12.091], [2.333, 7.483, 12.213], [0.117, 9.226, 11.543], [1.013, 8.401, 12.556], [3.565, 8.89, 8.236], [4.25, 2.17, 6.324], [7.116, 0.294, 13.017], [7.946, 1.289, 15.452], [6.908, 5.356, 23.827], [8.424, 1.277, 21.516], [4.196, 5.593, 23.927], [3.225, 5.987, 19.691], [3.536, 10.226, 18.977], [0.854, 10.243, 20.529], [8.996, 5.778, 19.245], [4.313, 1.69, 23.966], [8.22, 0.241, 23.969], [0.298, 0.381, 14.988], [6.836, 3.817, 20.49], [8.796, 7.488, 20.425], [7.228, 3.511, 17.999], [6.978, 7.283, 23.14], [1.414, 3.549, 22.358], [5.275, 7.306, 24.36], [10.494, 3.473, 23.946], [7.898, 9.367, 16.708], [0.166, 7.782, 17.379], [1.186, 1.284, 16.453], [3.523, 9.898, 21.803], [6.517, 1.795, 14.221], [4.875, 5.549, 18.823], [1.043, 6.102, 15.221], [9.571, 9.063, 23.762], [0.582, 7.036, 20.502], [2.257, 4.403, 16.347], [3.912, 5.665, 15.945], [9.946, 1.138, 19.911], [8.037, 8.041, 24.533], [8.323, 6.166, 21.996], [9.186, 5.092, 23.52], [5.703, 1.939, 22.533], [4.686, 9.154, 20.245], [2.727, 2.099, 22.885], [4.906, 5.38, 22.112], [2.128, 4.54, 20.695], [2.342, 5.005, 23.364], [2.991, 10.482, 24.126], [8.495, 8.996, 22.052], [6.398, 3.861, 22.378], [0.459, 0.509, 18.096], [3.492, 7.504, 20.9], [10.248, 3.057, 19.476], [10.27, 6.752, 24.006], [4.186, 8.92, 23.596], [6.939, 5.389, 18.865], [6.552, 2.05, 19.364], [4.644, 3.64, 24.441], [5.504, 0.0, 24.086], [8.031, 3.28, 23.425], [6.12, 0.18, 20.462], [0.42, 3.155, 16.462], [0.275, 4.949, 19.654], [3.184, 7.544, 18.304], [9.398, 1.785, 23.303], [9.23, 5.445, 16.491], [0.218, 0.335, 23.914], [6.905, 7.026, 20.119], [4.22, 1.059, 17.525], [6.84, 0.1, 22.461], [4.895, 7.2, 17.216], [0.389, 1.85, 21.806], [2.889, 7.333, 23.822], [1.7, 0.203, 22.393], [2.768, 10.431, 16.385], [1.306, 6.81, 22.615], [5.811, 8.754, 22.193], [8.593, 9.081, 19.233], [10.459, 4.961, 21.893], [0.848, 8.779, 22.729], [4.966, 8.236, 15.457], [5.853, 8.747, 18.43], [7.12, 5.513, 13.099], [4.667, 2.356, 18.949], [7.785, 3.535, 14.468], [3.476, 0.889, 12.788], [9.306, 7.76, 14.941], [3.436, 7.998, 13.271], [1.71, 5.201, 18.207], [4.946, 6.539, 14.155], [5.325, 2.709, 12.4], [6.643, 6.313, 17.131], [8.736, 3.205, 16.526], [5.061, 1.1, 15.288], [10.092, 6.833, 16.101], [3.712, 9.972, 14.48], [1.513, 9.06, 18.757], [7.351, 9.797, 18.171], [2.938, 2.557, 16.762], [6.131, 4.563, 11.27], [6.164, 0.693, 17.738], [8.287, 1.012, 18.738], [8.965, 9.948, 14.807]]}, "structure_after_r2SCAN": {"cell_angstrom": [10.5, 10.5, 30.0], "elements": "O O O Si O O Si Si O O O O O O Si O O Si Si O O O Si O O Si Si Si Si O O O Si Si O O O O O O O O O Si O Si O O O O O O Si Si Si O Si O Si O Si O O Si O Si Si O O O O O O O Hf Hf O O O Hf O O O Hf O Hf Hf O O O O Hf O Hf O O Hf O Hf O Hf O O Hf O Hf O O O O O O Hf O O O O Hf Hf Hf O O O O O Hf O Hf O O O Hf Hf Hf O O Hf O Hf O O O O O O O O O O O O O Gd O O Gd O V Gd Gd V O Gd O O Gd", "tags": "0101010001001100011110011111000000101000011100110011001110000000111100112121111221111222211111112111122221221222211122112221111212112112212211211111111111111111111111", "positions_angstrom": [[1.491, 1.993, 9.089], [2.993, 3.384, 11.046], [9.067, 2.102, 5.583], [6.188, 7.33, 10.978], [9.126, 8.83, 7.741], [1.622, 6.002, 12.248], [10.117, 4.784, 8.465], [3.852, 3.66, 6.752], [1.049, 8.034, 7.807], [5.288, 8.469, 10.199], [8.272, 7.332, 5.74], [5.706, 0.946, 8.31], [7.416, 2.449, 9.711], [0.274, 10.278, 8.72], [5.2, 6.271, 7.367], [8.322, 10.027, 5.545], [3.523, 3.583, 8.312], [0.533, 0.913, 9.802], [1.018, 5.172, 13.517], [9.941, 4.782, 13.262], [9.209, 9.707, 12.246], [2.605, 4.09, 5.84], [10.39, 8.672, 8.743], [0.981, 0.052, 11.1], [7.083, 6.258, 10.22], [8.833, 3.017, 10.403], [7.612, 9.793, 11.777], [8.362, 4.415, 13.252], [1.323, 4.971, 6.214], [8.034, 4.657, 5.937], [4.728, 7.453, 6.361], [4.507, 6.543, 8.814], [7.152, 0.854, 9.061], [3.943, 8.838, 6.657], [2.723, 7.74, 10.543], [4.949, 4.838, 6.662], [9.707, 4.37, 9.981], [9.481, 3.463, 7.761], [6.614, 1.457, 5.864], [8.233, 0.871, 7.842], [0.058, 4.29, 5.475], [7.471, 10.283, 10.214], [2.093, 4.084, 13.987], [3.938, 7.932, 9.49], [1.112, 4.947, 7.842], [1.286, 8.006, 6.195], [9.77, 1.735, 10.39], [4.01, 1.508, 10.151], [4.82, 10.1, 6.23], [6.773, 6.34, 7.628], [8.21, 3.466, 11.844], [10.217, 8.264, 10.282], [9.26, 3.594, 6.144], [5.319, 1.043, 6.72], [2.962, 2.641, 9.552], [5.093, 6.368, 11.764], [3.916, 2.091, 11.757], [9.29, 6.03, 7.825], [9.034, 8.709, 6.116], [0.013, 8.662, 5.467], [8.076, 6.075, 6.744], [2.578, 8.879, 5.806], [1.52, 6.485, 5.717], [8.101, 0.973, 6.219], [7.022, 8.307, 12.0], [2.319, 7.461, 12.126], [0.128, 9.252, 11.553], [1.063, 8.458, 12.559], [3.565, 8.89, 8.236], [4.25, 2.17, 6.324], [6.942, 0.31, 12.793], [8.143, 1.144, 15.168], [6.965, 5.592, 23.379], [8.473, 1.505, 21.071], [4.253, 5.829, 23.479], [3.227, 6.208, 19.273], [3.59, 10.426, 18.677], [0.937, 10.516, 20.029], [9.038, 6.03, 18.828], [4.37, 1.927, 23.518], [8.277, 0.478, 23.521], [0.668, 0.388, 14.547], [6.901, 4.089, 20.057], [8.872, 7.743, 19.999], [7.14, 3.733, 17.594], [7.034, 7.52, 22.693], [1.471, 3.785, 21.91], [5.331, 7.542, 23.912], [10.551, 3.71, 23.498], [7.846, 9.411, 16.517], [0.04, 8.197, 16.68], [1.314, 1.519, 16.001], [3.577, 10.133, 21.391], [6.589, 1.72, 14.127], [4.952, 5.86, 18.502], [1.015, 6.11, 14.902], [9.627, 9.3, 23.314], [0.589, 7.237, 20.07], [2.341, 4.57, 16.001], [3.955, 5.803, 15.656], [9.948, 1.321, 19.503], [8.094, 8.278, 24.086], [8.38, 6.402, 21.548], [9.243, 5.329, 23.073], [5.76, 2.176, 22.086], [4.717, 9.345, 19.903], [2.784, 2.336, 22.437], [4.963, 5.616, 21.664], [2.138, 4.737, 20.237], [2.399, 5.242, 22.916], [3.048, 10.719, 23.678], [8.552, 9.233, 21.604], [6.455, 4.098, 21.931], [0.32, 0.803, 17.534], [3.488, 7.71, 20.504], [10.17, 3.255, 18.924], [10.326, 6.989, 23.559], [4.242, 9.156, 23.148], [7.021, 5.628, 18.372], [6.547, 2.324, 19.009], [4.7, 3.877, 23.993], [5.561, 0.237, 23.639], [8.088, 3.516, 22.977], [6.218, 0.371, 20.009], [0.52, 3.34, 16.007], [0.268, 5.126, 19.231], [3.135, 7.717, 17.886], [9.454, 2.021, 22.856], [9.262, 5.451, 16.319], [0.275, 0.572, 23.466], [7.016, 7.312, 19.614], [4.258, 1.219, 17.203], [6.897, 0.336, 22.013], [4.912, 7.453, 16.928], [0.433, 2.093, 21.333], [2.946, 7.57, 23.374], [1.756, 0.44, 21.945], [2.745, 10.515, 16.288], [1.363, 7.047, 22.167], [5.868, 8.991, 21.745], [8.726, 9.521, 18.97], [10.479, 5.135, 21.425], [0.905, 9.016, 22.282], [4.981, 8.447, 15.212], [5.808, 8.966, 18.092], [7.156, 5.449, 12.988], [4.67, 2.538, 18.62], [7.783, 3.473, 14.427], [3.333, 0.979, 12.708], [9.11, 7.547, 14.477], [3.455, 7.865, 13.174], [1.711, 5.395, 17.795], [5.265, 6.612, 14.036], [5.308, 2.726, 12.383], [6.62, 6.506, 16.631], [8.861, 2.98, 16.527], [5.037, 1.082, 15.092], [10.01, 6.83, 15.711], [3.507, 9.957, 14.276], [1.569, 9.362, 18.184], [7.328, 10.041, 17.935], [3.02, 2.706, 16.407], [6.126, 4.511, 11.151], [6.222, 0.925, 17.392], [8.306, 1.371, 18.274], [9.344, 9.814, 14.85]]}, "run_times": ["melt and quench of 2 cells with the learned potential PET-MAD, 64 runs (166 atoms): 2,123 to 7,068 s each on 4 vCPUs (AMD EPYC, Intel Xeon).", "r²SCAN relaxation in VASP, 128 runs (166 atoms): 1,186 to 7,533 s each on 16 vCPUs (AMD EPYC, Intel Xeon).", "HSE06 single point in VASP, 4 runs (166 atoms): 1,596 to 2,105 s each on 16 vCPUs (AMD EPYC)."]}